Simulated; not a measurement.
{"material": "amorphous Ga₂Mg₂O₅ on GaN", "family": "amorphous insulators on GaN and silicon carbide", "design": {"channel": "GaN", "host": "Mg", "guest": "Ga", "share": 0.5, "nitrogen": 0}, "what": "one periodic stack of amorphous Ga₂Mg₂O₅ and GaN(0001), with two interfaces", "formula": "Ga150Mg30H18N120O84", "method": "Quenched from the melt with the learned potential PET-MAD, and partly relaxed in r²SCAN with the channel's inner planes held. The barriers use this stack's line-up, HSE06 edges for the channel, and dielectric-dependent PBE0 edges for the vibrating glass. The channel is two mirrored halves, whose backs are capped with hydrogen and face each other across a gap.", "check_against_measurements": {"summary": "Barriers for holes were compared with 18 photoemission values from three groups, mostly of simple oxides on GaN. A change of insulator within one group's values was 0.63 eV off, against 1.03 eV for predicting no change, but among the metal oxides alone it was hardly better than predicting no change. Barriers for electrons failed the same check (1.6 eV off, no better than no change), and oxynitrides, the interface's own dipole and the other properties are unchecked.", "properties": {"barrier for holes": {"bar": "missed, with an error in a change of 0.63 eV, where 0.5 was allowed and predicting no change gives 1.03", "least_change_taken_as_resolved": "0.65 eV"}}, "failed": {"barrier for electrons": "an error in a change of 1.63 eV, against a bar of 0.50 and 1.60 for predicting no change"}}, "caveats": ["The hybrid's gaps of these glasses can miss those of real films by about 2 eV either way. Silica's is 9.9 eV against a measured 8.9 (Afanas'ev and Stesmans, 2000), and MgO's barriers on GaN are 2.3 eV for holes and 0.1 for electrons, against a measured 1.2 and 2.8 (Supardan and colleagues, 2019)."], "caution": "Some of these results are doubtful; see the notes after them.", "against_photoemission": "This very pair wasn't compared. In the check's Ga₂O₃ on GaN, the insulator's conduction edge over the channel's valence edge is 0.38 eV below one group's measured value, and the barrier for holes is within 0.1 eV of one group's measured value. In the check's MgO on GaN, the insulator's conduction edge over the channel's valence edge is 2.91 eV below one group's measured value, and the barrier for holes is 1.12 eV above one group's measured value. This design may miss by another amount.", "quench_ps": 13.8, "barriers_ev": {"electrons": 0.731, "holes": 1.27}, "r2scan_gap_at_one_k_point_ev": 2.284, "largest_force_left_ev_angstrom": 0.028, "structure_from_learned_potential": {"lattice_angstrom": [[9.567, 5.524, 0.0], [-9.567, 5.524, 0.0], [0.0, 0.0, 46.143]], "sites_fractional": [["Ga", 0.9991, 0.5037, 0.6088], ["Ga", 0.171, 0.8313, 0.6065], ["Ga", 0.0167, 0.9999, 0.6109], ["Ga", 0.1697, 0.3331, 0.6069], ["Ga", 0.3338, 0.6595, 0.6077], ["Ga", 0.3413, 0.1729, 0.6072], ["Ga", 0.5047, 0.5041, 0.6068], ["Ga", 0.6743, 0.8401, 0.6094], ["Ga", 0.4986, 0.9987, 0.6007], ["Ga", 0.6695, 0.3347, 0.609], ["Ga", 0.8341, 0.6682, 0.6088], ["Ga", 0.8376, 0.1695, 0.6106], ["N", 0.1689, 0.6643, 0.5936], ["N", 0.3342, 0.0017, 0.5926], ["N", 0.1721, 0.1651, 0.5937], ["N", 0.3372, 0.4985, 0.5927], ["N", 0.5018, 0.8322, 0.5949], ["N", 0.5068, 0.3375, 0.5939], ["N", 0.6707, 0.673, 0.5941], ["N", 0.8463, 0.0058, 0.5967], ["N", 0.669, 0.1661, 0.595], ["N", 0.8326, 0.5007, 0.5944], ["N", 0.003, 0.8302, 0.5943], ["N", 0.9997, 0.3364, 0.5951], ["Ga", 0.1665, 0.6657, 0.5517], ["Ga", 0.3317, 0.0002, 0.5504], ["Ga", 0.1666, 0.1657, 0.5518], ["Ga", 0.3337, 0.4994, 0.5512], ["Ga", 0.5003, 0.831, 0.5513], ["Ga", 0.501, 0.334, 0.5517], ["Ga", 0.6675, 0.6675, 0.552], ["Ga", 0.8361, 0.0012, 0.5532], ["Ga", 0.6693, 0.1688, 0.5514], ["Ga", 0.8336, 0.5007, 0.5521], ["Ga", 0.9997, 0.833, 0.552], ["Ga", 1.0, 0.3341, 0.5524], ["N", 0.0, 0.5, 0.5379], ["N", 0.1667, 0.8333, 0.5379], ["N", 0.0, 0.0, 0.5379], ["N", 0.1667, 0.3333, 0.5379], ["N", 0.3333, 0.6667, 0.5379], ["N", 0.3333, 0.1667, 0.5379], ["N", 0.5, 0.5, 0.5379], ["N", 0.6667, 0.8333, 0.5379], ["N", 0.5, 0.0, 0.5379], ["N", 0.6667, 0.3333, 0.5379], ["N", 0.8333, 0.6667, 0.5379], ["N", 0.8333, 0.1667, 0.5379], ["Ga", 0.0, 0.5, 0.4955], ["Ga", 0.1667, 0.8333, 0.4955], ["Ga", 0.0, 0.0, 0.4955], ["Ga", 0.1667, 0.3333, 0.4955], ["Ga", 0.3333, 0.6667, 0.4955], ["Ga", 0.3333, 0.1667, 0.4955], ["Ga", 0.5, 0.5, 0.4955], ["Ga", 0.6667, 0.8333, 0.4955], ["Ga", 0.5, 0.0, 0.4955], ["Ga", 0.6667, 0.3333, 0.4955], ["Ga", 0.8333, 0.6667, 0.4955], ["Ga", 0.8333, 0.1667, 0.4955], ["N", 0.1667, 0.6667, 0.4816], ["N", 0.3333, 1.0, 0.4816], ["N", 0.1667, 0.1667, 0.4816], ["N", 0.3333, 0.5, 0.4816], ["N", 0.5, 0.8333, 0.4816], ["N", 0.5, 0.3333, 0.4816], ["N", 0.6667, 0.6667, 0.4816], ["N", 0.8333, 1.0, 0.4816], ["N", 0.6667, 0.1667, 0.4816], ["N", 0.8333, 0.5, 0.4816], ["N", 0.0, 0.8333, 0.4816], ["N", 1.0, 0.3333, 0.4816], ["Ga", 0.1667, 0.6667, 0.4392], ["Ga", 0.3333, 1.0, 0.4392], ["Ga", 0.1667, 0.1667, 0.4392], ["Ga", 0.3333, 0.5, 0.4392], ["Ga", 0.5, 0.8333, 0.4392], ["Ga", 0.5, 0.3333, 0.4392], ["Ga", 0.6667, 0.6667, 0.4392], ["Ga", 0.8333, 1.0, 0.4392], ["Ga", 0.6667, 0.1667, 0.4392], ["Ga", 0.8333, 0.5, 0.4392], ["Ga", 0.0, 0.8333, 0.4392], ["Ga", 1.0, 0.3333, 0.4392], ["N", 0.0, 0.5, 0.4253], ["N", 0.1667, 0.8333, 0.4253], ["N", 0.0, 0.0, 0.4253], ["N", 0.1667, 0.3333, 0.4253], ["N", 0.3333, 0.6667, 0.4253], ["N", 0.3333, 0.1667, 0.4253], ["N", 0.5, 0.5, 0.4253], ["N", 0.6667, 0.8333, 0.4253], ["N", 0.5, 0.0, 0.4253], ["N", 0.6667, 0.3333, 0.4253], ["N", 0.8333, 0.6667, 0.4253], ["N", 0.8333, 0.1667, 0.4253], ["Ga", 0.0, 0.5, 0.3829], ["Ga", 0.1667, 0.8333, 0.3829], ["Ga", 0.0, 0.0, 0.3829], ["Ga", 0.1667, 0.3333, 0.3829], ["Ga", 0.3333, 0.6667, 0.3829], ["Ga", 0.3333, 0.1667, 0.3829], ["Ga", 0.5, 0.5, 0.3829], ["Ga", 0.6667, 0.8333, 0.3829], ["Ga", 0.5, 0.0, 0.3829], ["Ga", 0.6667, 0.3333, 0.3829], ["Ga", 0.8333, 0.6667, 0.3829], ["Ga", 0.8333, 0.1667, 0.3829], ["N", 0.1667, 0.6667, 0.369], ["N", 0.3333, 1.0, 0.369], ["N", 0.1667, 0.1667, 0.369], ["N", 0.3333, 0.5, 0.369], ["N", 0.5, 0.8333, 0.369], ["N", 0.5, 0.3333, 0.369], ["N", 0.6667, 0.6667, 0.369], ["N", 0.8333, 1.0, 0.369], ["N", 0.6667, 0.1667, 0.369], ["N", 0.8333, 0.5, 0.369], ["N", 0.0, 0.8333, 0.369], ["N", 1.0, 0.3333, 0.369], ["H", 0.3333, 1.0, 0.3469], ["H", 0.1667, 0.1667, 0.3469], ["H", 0.3333, 0.5, 0.3469], ["H", 0.5, 0.8333, 0.3469], ["H", 0.6667, 0.6667, 0.3469], ["H", 0.6667, 0.1667, 0.3469], ["H", 0.8333, 0.5, 0.3469], ["H", 0.0, 0.8333, 0.3469], ["H", 1.0, 0.3333, 0.3469], ["Ga", 0.9967, 0.5019, 0.0014], ["Ga", 0.1643, 0.8352, 0.9999], ["Ga", 0.9971, 0.0, 0.9997], ["Ga", 0.1631, 0.3325, 0.0008], ["Ga", 0.3301, 0.665, 0.9992], ["Ga", 0.3279, 0.1649, 0.0013], ["Ga", 0.4939, 0.4983, 0.9999], ["Ga", 0.6628, 0.8309, 0.9981], ["Ga", 0.4949, 0.9988, 0.9999], ["Ga", 0.6615, 0.3307, 0.0017], ["Ga", 0.8313, 0.6661, 0.9996], ["Ga", 0.8317, 0.1675, 0.0004], ["N", 0.1652, 0.6681, 0.0136], ["N", 0.3301, 0.9994, 0.0146], ["N", 0.1618, 0.1661, 0.0144], ["N", 0.3291, 0.4993, 0.014], ["N", 0.4969, 0.8318, 0.013], ["N", 0.4952, 0.3329, 0.0143], ["N", 0.6633, 0.6648, 0.013], ["N", 0.8291, 0.9985, 0.0132], ["N", 0.6636, 0.1642, 0.014], ["N", 0.8292, 0.4994, 0.0144], ["N", 0.9965, 0.833, 0.0137], ["N", 0.9975, 0.3346, 0.0141], ["Ga", 0.1671, 0.6673, 0.0561], ["Ga", 0.3331, 0.9998, 0.0565], ["Ga", 0.1659, 0.1664, 0.0565], ["Ga", 0.3331, 0.5003, 0.0563], ["Ga", 0.5, 0.8331, 0.0556], ["Ga", 0.4993, 0.3336, 0.0565], ["Ga", 0.6665, 0.6667, 0.0557], ["Ga", 0.8326, 0.9994, 0.0558], ["Ga", 0.6663, 0.166, 0.0564], ["Ga", 0.8329, 0.5004, 0.0566], ["Ga", 0.9997, 0.8334, 0.0561], ["Ga", 0.9998, 0.3334, 0.0565], ["N", 0.0, 0.5, 0.0702], ["N", 0.1667, 0.8333, 0.0702], ["N", 0.0, 0.0, 0.0702], ["N", 0.1667, 0.3333, 0.0702], ["N", 0.3333, 0.6667, 0.0702], ["N", 0.3333, 0.1667, 0.0702], ["N", 0.5, 0.5, 0.0702], ["N", 0.6667, 0.8333, 0.0702], ["N", 0.5, 0.0, 0.0702], ["N", 0.6667, 0.3333, 0.0702], ["N", 0.8333, 0.6667, 0.0702], ["N", 0.8333, 0.1667, 0.0702], ["Ga", 0.0, 0.5, 0.1126], ["Ga", 0.1667, 0.8333, 0.1126], ["Ga", 0.0, 0.0, 0.1126], ["Ga", 0.1667, 0.3333, 0.1126], ["Ga", 0.3333, 0.6667, 0.1126], ["Ga", 0.3333, 0.1667, 0.1126], ["Ga", 0.5, 0.5, 0.1126], ["Ga", 0.6667, 0.8333, 0.1126], ["Ga", 0.5, 0.0, 0.1126], ["Ga", 0.6667, 0.3333, 0.1126], ["Ga", 0.8333, 0.6667, 0.1126], ["Ga", 0.8333, 0.1667, 0.1126], ["N", 0.1667, 0.6667, 0.1264], ["N", 0.3333, 1.0, 0.1264], ["N", 0.1667, 0.1667, 0.1264], ["N", 0.3333, 0.5, 0.1264], ["N", 0.5, 0.8333, 0.1264], ["N", 0.5, 0.3333, 0.1264], ["N", 0.6667, 0.6667, 0.1264], ["N", 0.8333, 1.0, 0.1264], ["N", 0.6667, 0.1667, 0.1264], ["N", 0.8333, 0.5, 0.1264], ["N", 0.0, 0.8333, 0.1264], ["N", 1.0, 0.3333, 0.1264], ["Ga", 0.1667, 0.6667, 0.1689], ["Ga", 0.3333, 1.0, 0.1689], ["Ga", 0.1667, 0.1667, 0.1689], ["Ga", 0.3333, 0.5, 0.1689], ["Ga", 0.5, 0.8333, 0.1689], ["Ga", 0.5, 0.3333, 0.1689], ["Ga", 0.6667, 0.6667, 0.1689], ["Ga", 0.8333, 1.0, 0.1689], ["Ga", 0.6667, 0.1667, 0.1689], ["Ga", 0.8333, 0.5, 0.1689], ["Ga", 0.0, 0.8333, 0.1689], ["Ga", 1.0, 0.3333, 0.1689], ["N", 0.0, 0.5, 0.1827], ["N", 0.1667, 0.8333, 0.1827], ["N", 0.0, 0.0, 0.1827], ["N", 0.1667, 0.3333, 0.1827], ["N", 0.3333, 0.6667, 0.1827], ["N", 0.3333, 0.1667, 0.1827], ["N", 0.5, 0.5, 0.1827], ["N", 0.6667, 0.8333, 0.1827], ["N", 0.5, 0.0, 0.1827], ["N", 0.6667, 0.3333, 0.1827], ["N", 0.8333, 0.6667, 0.1827], ["N", 0.8333, 0.1667, 0.1827], ["Ga", 0.0, 0.5, 0.2251], ["Ga", 0.1667, 0.8333, 0.2251], ["Ga", 0.0, 0.0, 0.2251], ["Ga", 0.1667, 0.3333, 0.2251], ["Ga", 0.3333, 0.6667, 0.2251], ["Ga", 0.3333, 0.1667, 0.2251], ["Ga", 0.5, 0.5, 0.2251], ["Ga", 0.6667, 0.8333, 0.2251], ["Ga", 0.5, 0.0, 0.2251], ["Ga", 0.6667, 0.3333, 0.2251], ["Ga", 0.8333, 0.6667, 0.2251], ["Ga", 0.8333, 0.1667, 0.2251], ["N", 0.1667, 0.6667, 0.239], ["N", 0.3333, 1.0, 0.239], ["N", 0.1667, 0.1667, 0.239], ["N", 0.3333, 0.5, 0.239], ["N", 0.5, 0.8333, 0.239], ["N", 0.5, 0.3333, 0.239], ["N", 0.6667, 0.6667, 0.239], ["N", 0.8333, 1.0, 0.239], ["N", 0.6667, 0.1667, 0.239], ["N", 0.8333, 0.5, 0.239], ["N", 0.0, 0.8333, 0.239], ["N", 1.0, 0.3333, 0.239], ["H", 0.3333, 1.0, 0.2611], ["H", 0.1667, 0.1667, 0.2611], ["H", 0.3333, 0.5, 0.2611], ["H", 0.5, 0.8333, 0.2611], ["H", 0.6667, 0.6667, 0.2611], ["H", 0.6667, 0.1667, 0.2611], ["H", 0.8333, 0.5, 0.2611], ["H", 0.0, 0.8333, 0.2611], ["H", 1.0, 0.3333, 0.2611], ["O", 0.2896, 0.4714, 0.8594], ["O", 0.6574, 0.1754, 0.8607], ["O", 0.9174, 0.2416, 0.7433], ["O", 0.1667, 0.8408, 0.9597], ["O", 0.172, 0.3139, 0.645], ["Mg", 0.1677, 0.6758, 0.9388], ["Mg", 0.6478, 0.6547, 0.9371], ["O", 0.84, 0.1798, 0.9597], ["O", 0.622, 0.617, 0.8602], ["O", 0.8366, 0.4949, 0.7507], ["O", 0.6967, 0.0671, 0.6998], ["Mg", 0.4228, 0.0618, 0.7313], ["Mg", 0.2772, 0.3319, 0.8307], ["O", 0.6538, 0.329, 0.9616], ["O", 0.0754, 0.8954, 0.8063], ["Mg", 0.6118, 0.5989, 0.7821], ["O", 0.7932, 0.467, 0.8627], ["Ga", 0.8219, 0.3236, 0.8468], ["Mg", 0.6353, 0.3226, 0.8887], ["Mg", 0.6025, 0.719, 0.7276], ["O", 0.4858, 0.0027, 0.9599], ["O", 0.5169, 0.7954, 0.8576], ["O", 0.68, 0.3366, 0.6493], ["O", 0.3109, 0.6801, 0.8015], ["O", 0.1487, 0.3766, 0.8047], ["Ga", 0.8031, 0.4837, 0.9428], ["Mg", 0.4954, 0.8344, 0.9342], ["Ga", 0.1846, 0.8017, 0.7206], ["Mg", 0.6384, 0.1417, 0.7948], ["Mg", 0.6519, 0.9982, 0.8737], ["O", 0.7533, 0.7158, 0.7522], ["O", 0.8456, 0.3904, 0.6983], ["Ga", 0.4059, 0.4031, 0.7248], ["Ga", 0.8813, 0.6761, 0.7381], ["O", 0.6797, 0.5015, 0.9153], ["O", 0.8314, 0.3568, 0.9175], ["Mg", 0.1539, 0.528, 0.8322], ["O", 0.3305, 0.8502, 0.7483], ["O", 0.1185, 0.1237, 0.8635], ["Mg", 0.3239, 0.4567, 0.6682], ["Mg", 0.5996, 0.443, 0.8348], ["Ga", 0.4211, 0.2639, 0.7836], ["O", 0.3065, 0.6199, 0.6465], ["O", 0.0391, 0.6944, 0.9037], ["O", 0.7421, 0.7911, 0.6956], ["O", 0.2771, 0.1693, 0.8139], ["O", 0.1186, 0.5391, 0.7502], ["O", 0.5267, 0.3918, 0.7512], ["Mg", 0.4649, 0.1304, 0.8391], ["O", 0.0688, 0.9752, 0.6485], ["Ga", 0.3313, 0.0039, 0.9393], ["O", 0.2918, 0.3068, 0.914], ["Ga", 0.8445, 0.4759, 0.7899], ["Ga", 0.716, 0.2207, 0.6778], ["Mg", 0.794, 0.9117, 0.7733], ["O", 0.6663, 0.4966, 0.6912], ["O", 0.6121, 0.1633, 0.7519], ["Ga", 0.5122, 0.317, 0.6726], ["O", 0.317, 0.1607, 0.9614], ["O", 0.4654, 0.634, 0.9134], ["Ga", 0.9469, 0.9999, 0.884], ["O", 0.8057, 0.9738, 0.859], ["Mg", 0.0183, 0.2374, 0.6705], ["Ga", 0.3898, 0.8061, 0.8323], ["Mg", 0.9795, 0.4997, 0.8899], ["O", 0.1125, 0.38, 0.7006], ["O", 0.8603, 0.8407, 0.9087], ["Mg", 0.4649, 0.8102, 0.77], ["Ga", 0.3174, 0.4944, 0.9378], ["Ga", 0.2403, 0.0051, 0.6636], ["O", 0.9869, 0.5042, 0.9606], ["Mg", 0.6639, 0.35, 0.7298], ["O", 0.772, 0.0745, 0.785], ["O", 0.1853, 0.0215, 0.9157], ["O", 0.8345, 0.3202, 0.8063], ["Ga", 0.9902, 0.4129, 0.7241], ["Ga", 0.7218, 0.7985, 0.8418], ["Mg", 0.9554, 0.2447, 0.7868], ["Ga", 0.9377, 0.7157, 0.8197], ["O", 0.4757, 0.491, 0.9594], ["O", 0.227, 0.843, 0.6453], ["Ga", 0.6516, 0.6447, 0.669], ["O", 0.475, 0.9788, 0.8159], ["O", 0.2755, 0.994, 0.8624], ["Mg", 0.2707, 0.5608, 0.7228], ["Ga", 0.1284, 0.9864, 0.769], ["Mg", 0.8043, 0.6489, 0.8836], ["Ga", 0.3209, 0.1674, 0.8898], ["O", 0.2238, 0.7156, 0.8545], ["O", 0.0014, 0.3843, 0.8599], ["O", 0.8352, 0.6593, 0.9589], ["O", 0.6598, 0.0002, 0.9153], ["Ga", 0.2103, 0.8216, 0.8836], ["Mg", 0.13, 0.3283, 0.8858], ["Ga", 0.8484, 0.5408, 0.6745], ["Mg", 0.1688, 0.7002, 0.776], ["O", 0.4364, 0.4404, 0.8026], ["Mg", 0.9447, 0.8686, 0.682], ["O", 0.999, 0.0047, 0.9594], ["Mg", 0.4827, 0.3289, 0.9409], ["O", 0.9965, 0.1491, 0.9119], ["O", 0.9984, 0.5489, 0.6486], ["Ga", 0.7255, 0.0878, 0.7429], ["O", 0.5632, 0.272, 0.8073], ["O", 0.3557, 0.304, 0.691], ["O", 0.7586, 0.5696, 0.8061], ["O", 0.5071, 0.5031, 0.647], ["O", 0.3261, 0.8516, 0.915], ["O", 0.9568, 0.7045, 0.7005], ["O", 0.4617, 0.2879, 0.8634], ["O", 0.321, 0.6529, 0.9587], ["Mg", 0.6578, 0.1558, 0.9376], ["Ga", 0.157, 0.0217, 0.8361], ["Mg", 0.8187, 0.9967, 0.9372], ["O", 0.2476, 0.3555, 0.7474], ["O", 0.9529, 0.0593, 0.6924], ["O", 0.8206, 0.6707, 0.6491], ["O", 0.0678, 0.798, 0.7525], ["O", 0.444, 0.6242, 0.7592], ["O", 0.018, 0.6111, 0.8068], ["O", 0.6816, 0.7789, 0.8041], ["Ga", 0.1495, 0.1582, 0.9385], ["O", 0.0021, 0.0405, 0.7607], ["Ga", 0.9831, 0.3426, 0.9412], ["O", 0.9015, 0.7889, 0.8514], ["Mg", 0.0629, 0.1906, 0.7296], ["O", 0.6608, 0.8241, 0.9582], ["Mg", 0.004, 0.8387, 0.936], ["Ga", 0.1831, 0.6677, 0.6612], ["O", 0.6748, 0.8402, 0.6488], ["O", 0.4748, 0.1749, 0.9148], ["Ga", 0.3015, 0.4778, 0.7801], ["O", 0.1311, 0.468, 0.9161], ["O", 0.4425, 0.5711, 0.7036], ["O", 0.2464, 0.9714, 0.7019], ["O", 0.6374, 0.8932, 0.7454], ["Ga", 0.7617, 0.9644, 0.6809], ["O", 0.3833, 0.1601, 0.6457], ["O", 0.8297, 0.1759, 0.651], ["O", 0.3116, 0.1087, 0.7592], ["O", 0.5536, 0.2062, 0.6975], ["O", 0.1541, 0.3298, 0.9598], ["Ga", 0.4573, 0.6136, 0.8734], ["O", 0.2068, 0.675, 0.6996]]}, "structure_after_r2scan": {"lattice_angstrom": [[9.567, 5.524, 0.0], [-9.567, 5.524, 0.0], [0.0, 0.0, 46.143]], "sites_fractional": [["Ga", 0.9983, 0.5023, 0.609], ["Ga", 0.1707, 0.8298, 0.6068], ["Ga", 0.0167, 0.9986, 0.6103], ["Ga", 0.1684, 0.3301, 0.6068], ["Ga", 0.3326, 0.6569, 0.6079], ["Ga", 0.3409, 0.1703, 0.6071], ["Ga", 0.5035, 0.5018, 0.6074], ["Ga", 0.6724, 0.843, 0.6098], ["Ga", 0.4987, 0.9954, 0.6023], ["Ga", 0.6688, 0.3323, 0.609], ["Ga", 0.8318, 0.6663, 0.6096], ["Ga", 0.8366, 0.1679, 0.611], ["N", 0.1682, 0.6628, 0.5937], ["N", 0.3346, 0.9997, 0.5928], ["N", 0.1726, 0.1632, 0.5933], ["N", 0.3364, 0.496, 0.5929], ["N", 0.4985, 0.8284, 0.5941], ["N", 0.5064, 0.3359, 0.5939], ["N", 0.669, 0.6734, 0.5951], ["N", 0.8475, 0.0056, 0.5964], ["N", 0.6682, 0.1638, 0.5951], ["N", 0.8317, 0.4997, 0.5947], ["N", 0.0017, 0.8272, 0.5945], ["N", 0.9997, 0.3357, 0.5951], ["Ga", 0.1665, 0.6656, 0.5518], ["Ga", 0.3322, 0.0001, 0.5508], ["Ga", 0.1667, 0.1656, 0.5517], ["Ga", 0.3337, 0.4993, 0.5514], ["Ga", 0.4997, 0.8309, 0.5515], ["Ga", 0.5009, 0.334, 0.5518], ["Ga", 0.6674, 0.668, 0.5525], ["Ga", 0.8365, 0.0015, 0.5533], ["Ga", 0.6687, 0.168, 0.5518], ["Ga", 0.8335, 0.5007, 0.5524], ["Ga", 0.9994, 0.8325, 0.5523], ["Ga", 0.9999, 0.3341, 0.5526], ["N", 0.0, 0.5, 0.5379], ["N", 0.1667, 0.8333, 0.5379], ["N", 0.0, 0.0, 0.5379], ["N", 0.1667, 0.3333, 0.5379], ["N", 0.3333, 0.6667, 0.5379], ["N", 0.3333, 0.1667, 0.5379], ["N", 0.5, 0.5, 0.5379], ["N", 0.6667, 0.8333, 0.5379], ["N", 0.5, 0.0, 0.5379], ["N", 0.6667, 0.3333, 0.5379], ["N", 0.8333, 0.6667, 0.5379], ["N", 0.8333, 0.1667, 0.5379], ["Ga", 0.0, 0.5, 0.4955], ["Ga", 0.1667, 0.8333, 0.4955], ["Ga", 0.0, 0.0, 0.4955], ["Ga", 0.1667, 0.3333, 0.4955], ["Ga", 0.3333, 0.6667, 0.4955], ["Ga", 0.3333, 0.1667, 0.4955], ["Ga", 0.5, 0.5, 0.4955], ["Ga", 0.6667, 0.8333, 0.4955], ["Ga", 0.5, 0.0, 0.4955], ["Ga", 0.6667, 0.3333, 0.4955], ["Ga", 0.8333, 0.6667, 0.4955], ["Ga", 0.8333, 0.1667, 0.4955], ["N", 0.1667, 0.6667, 0.4816], ["N", 0.3333, 1.0, 0.4816], ["N", 0.1667, 0.1667, 0.4816], ["N", 0.3333, 0.5, 0.4816], ["N", 0.5, 0.8333, 0.4816], ["N", 0.5, 0.3333, 0.4816], ["N", 0.6667, 0.6667, 0.4816], ["N", 0.8333, 1.0, 0.4816], ["N", 0.6667, 0.1667, 0.4816], ["N", 0.8333, 0.5, 0.4816], ["N", 0.0, 0.8333, 0.4816], ["N", 1.0, 0.3333, 0.4816], ["Ga", 0.1667, 0.6667, 0.4392], ["Ga", 0.3333, 1.0, 0.4392], ["Ga", 0.1667, 0.1667, 0.4392], ["Ga", 0.3333, 0.5, 0.4392], ["Ga", 0.5, 0.8333, 0.4392], ["Ga", 0.5, 0.3333, 0.4392], ["Ga", 0.6667, 0.6667, 0.4392], ["Ga", 0.8333, 1.0, 0.4392], ["Ga", 0.6667, 0.1667, 0.4392], ["Ga", 0.8333, 0.5, 0.4392], ["Ga", 0.0, 0.8333, 0.4392], ["Ga", 1.0, 0.3333, 0.4392], ["N", 0.0, 0.5, 0.4253], ["N", 0.1667, 0.8333, 0.4253], ["N", 0.0, 0.0, 0.4253], ["N", 0.1667, 0.3333, 0.4253], ["N", 0.3333, 0.6667, 0.4253], ["N", 0.3333, 0.1667, 0.4253], ["N", 0.5, 0.5, 0.4253], ["N", 0.6667, 0.8333, 0.4253], ["N", 0.5, 0.0, 0.4253], ["N", 0.6667, 0.3333, 0.4253], ["N", 0.8333, 0.6667, 0.4253], ["N", 0.8333, 0.1667, 0.4253], ["Ga", 0.0, 0.5, 0.3829], ["Ga", 0.1667, 0.8333, 0.3829], ["Ga", 0.0, 0.0, 0.3829], ["Ga", 0.1667, 0.3333, 0.3829], ["Ga", 0.3333, 0.6667, 0.3829], ["Ga", 0.3333, 0.1667, 0.3829], ["Ga", 0.5, 0.5, 0.3829], ["Ga", 0.6667, 0.8333, 0.3829], ["Ga", 0.5, 0.0, 0.3829], ["Ga", 0.6667, 0.3333, 0.3829], ["Ga", 0.8333, 0.6667, 0.3829], ["Ga", 0.8333, 0.1667, 0.3829], ["N", 0.1667, 0.6667, 0.369], ["N", 0.3333, 1.0, 0.369], ["N", 0.1667, 0.1667, 0.369], ["N", 0.3333, 0.5, 0.369], ["N", 0.5, 0.8333, 0.369], ["N", 0.5, 0.3333, 0.369], ["N", 0.6667, 0.6667, 0.369], ["N", 0.8333, 1.0, 0.369], ["N", 0.6667, 0.1667, 0.369], ["N", 0.8333, 0.5, 0.369], ["N", 0.0, 0.8333, 0.369], ["N", 1.0, 0.3333, 0.369], ["H", 0.3333, 1.0, 0.3469], ["H", 0.1667, 0.1667, 0.3469], ["H", 0.3333, 0.5, 0.3469], ["H", 0.5, 0.8333, 0.3469], ["H", 0.6667, 0.6667, 0.3469], ["H", 0.6667, 0.1667, 0.3469], ["H", 0.8333, 0.5, 0.3469], ["H", 0.0, 0.8333, 0.3469], ["H", 1.0, 0.3333, 0.3469], ["Ga", 0.9977, 0.5035, 0.0012], ["Ga", 0.1653, 0.837, 0.9999], ["Ga", 0.9984, 0.0022, 0.9995], ["Ga", 0.1643, 0.3342, 0.0006], ["Ga", 0.3311, 0.6667, 0.9992], ["Ga", 0.3292, 0.1666, 0.0014], ["Ga", 0.4952, 0.5002, 0.9999], ["Ga", 0.664, 0.8328, 0.998], ["Ga", 0.4959, 0.0006, 0.0], ["Ga", 0.6628, 0.3328, 0.0016], ["Ga", 0.8326, 0.668, 0.9995], ["Ga", 0.833, 0.1696, 1.0], ["N", 0.166, 0.6696, 0.0136], ["N", 0.3311, 0.0011, 0.0146], ["N", 0.163, 0.168, 0.0144], ["N", 0.3302, 0.501, 0.014], ["N", 0.4979, 0.8334, 0.013], ["N", 0.4966, 0.3347, 0.0143], ["N", 0.6646, 0.6666, 0.013], ["N", 0.8304, 0.0007, 0.0131], ["N", 0.665, 0.1663, 0.0139], ["N", 0.8306, 0.5012, 0.0143], ["N", 0.9976, 0.835, 0.0136], ["N", 0.9987, 0.3363, 0.014], ["Ga", 0.1672, 0.6675, 0.056], ["Ga", 0.3332, 0.9999, 0.0564], ["Ga", 0.1659, 0.1667, 0.0564], ["Ga", 0.3331, 0.5003, 0.0562], ["Ga", 0.5, 0.8333, 0.0556], ["Ga", 0.4995, 0.3338, 0.0564], ["Ga", 0.6666, 0.6669, 0.0556], ["Ga", 0.8327, 0.9997, 0.0556], ["Ga", 0.6665, 0.1662, 0.0562], ["Ga", 0.8331, 0.5006, 0.0564], ["Ga", 0.9997, 0.8336, 0.056], ["Ga", 0.9999, 0.3336, 0.0563], ["N", 0.0, 0.5, 0.0702], ["N", 0.1667, 0.8333, 0.0702], ["N", 0.0, 0.0, 0.0702], ["N", 0.1667, 0.3333, 0.0702], ["N", 0.3333, 0.6667, 0.0702], ["N", 0.3333, 0.1667, 0.0702], ["N", 0.5, 0.5, 0.0702], ["N", 0.6667, 0.8333, 0.0702], ["N", 0.5, 0.0, 0.0702], ["N", 0.6667, 0.3333, 0.0702], ["N", 0.8333, 0.6667, 0.0702], ["N", 0.8333, 0.1667, 0.0702], ["Ga", 0.0, 0.5, 0.1126], ["Ga", 0.1667, 0.8333, 0.1126], ["Ga", 0.0, 0.0, 0.1126], ["Ga", 0.1667, 0.3333, 0.1126], ["Ga", 0.3333, 0.6667, 0.1126], ["Ga", 0.3333, 0.1667, 0.1126], ["Ga", 0.5, 0.5, 0.1126], ["Ga", 0.6667, 0.8333, 0.1126], ["Ga", 0.5, 0.0, 0.1126], ["Ga", 0.6667, 0.3333, 0.1126], ["Ga", 0.8333, 0.6667, 0.1126], ["Ga", 0.8333, 0.1667, 0.1126], ["N", 0.1667, 0.6667, 0.1264], ["N", 0.3333, 1.0, 0.1264], ["N", 0.1667, 0.1667, 0.1264], ["N", 0.3333, 0.5, 0.1264], ["N", 0.5, 0.8333, 0.1264], ["N", 0.5, 0.3333, 0.1264], ["N", 0.6667, 0.6667, 0.1264], ["N", 0.8333, 1.0, 0.1264], ["N", 0.6667, 0.1667, 0.1264], ["N", 0.8333, 0.5, 0.1264], ["N", 0.0, 0.8333, 0.1264], ["N", 1.0, 0.3333, 0.1264], ["Ga", 0.1667, 0.6667, 0.1689], ["Ga", 0.3333, 1.0, 0.1689], ["Ga", 0.1667, 0.1667, 0.1689], ["Ga", 0.3333, 0.5, 0.1689], ["Ga", 0.5, 0.8333, 0.1689], ["Ga", 0.5, 0.3333, 0.1689], ["Ga", 0.6667, 0.6667, 0.1689], ["Ga", 0.8333, 1.0, 0.1689], ["Ga", 0.6667, 0.1667, 0.1689], ["Ga", 0.8333, 0.5, 0.1689], ["Ga", 0.0, 0.8333, 0.1689], ["Ga", 1.0, 0.3333, 0.1689], ["N", 0.0, 0.5, 0.1827], ["N", 0.1667, 0.8333, 0.1827], ["N", 0.0, 0.0, 0.1827], ["N", 0.1667, 0.3333, 0.1827], ["N", 0.3333, 0.6667, 0.1827], ["N", 0.3333, 0.1667, 0.1827], ["N", 0.5, 0.5, 0.1827], ["N", 0.6667, 0.8333, 0.1827], ["N", 0.5, 0.0, 0.1827], ["N", 0.6667, 0.3333, 0.1827], ["N", 0.8333, 0.6667, 0.1827], ["N", 0.8333, 0.1667, 0.1827], ["Ga", 0.0, 0.5, 0.2251], ["Ga", 0.1667, 0.8333, 0.2251], ["Ga", 0.0, 0.0, 0.2251], ["Ga", 0.1667, 0.3333, 0.2251], ["Ga", 0.3333, 0.6667, 0.2251], ["Ga", 0.3333, 0.1667, 0.2251], ["Ga", 0.5, 0.5, 0.2251], ["Ga", 0.6667, 0.8333, 0.2251], ["Ga", 0.5, 0.0, 0.2251], ["Ga", 0.6667, 0.3333, 0.2251], ["Ga", 0.8333, 0.6667, 0.2251], ["Ga", 0.8333, 0.1667, 0.2251], ["N", 0.1667, 0.6667, 0.239], ["N", 0.3333, 1.0, 0.239], ["N", 0.1667, 0.1667, 0.239], ["N", 0.3333, 0.5, 0.239], ["N", 0.5, 0.8333, 0.239], ["N", 0.5, 0.3333, 0.239], ["N", 0.6667, 0.6667, 0.239], ["N", 0.8333, 1.0, 0.239], ["N", 0.6667, 0.1667, 0.239], ["N", 0.8333, 0.5, 0.239], ["N", 0.0, 0.8333, 0.239], ["N", 1.0, 0.3333, 0.239], ["H", 0.3333, 1.0, 0.2611], ["H", 0.1667, 0.1667, 0.2611], ["H", 0.3333, 0.5, 0.2611], ["H", 0.5, 0.8333, 0.2611], ["H", 0.6667, 0.6667, 0.2611], ["H", 0.6667, 0.1667, 0.2611], ["H", 0.8333, 0.5, 0.2611], ["H", 0.0, 0.8333, 0.2611], ["H", 1.0, 0.3333, 0.2611], ["O", 0.2956, 0.4756, 0.8593], ["O", 0.6637, 0.1834, 0.8608], ["O", 0.9277, 0.2456, 0.7422], ["O", 0.1686, 0.8443, 0.9598], ["O", 0.1693, 0.3033, 0.6446], ["Mg", 0.1698, 0.6793, 0.9387], ["Mg", 0.6497, 0.6582, 0.937], ["O", 0.8417, 0.1836, 0.9594], ["O", 0.6275, 0.6241, 0.8601], ["O", 0.8433, 0.5007, 0.7507], ["O", 0.7041, 0.0767, 0.7004], ["Mg", 0.4329, 0.0661, 0.7314], ["Mg", 0.287, 0.3363, 0.8309], ["O", 0.6569, 0.3341, 0.9615], ["O", 0.0776, 0.9036, 0.8058], ["Mg", 0.6194, 0.6044, 0.7817], ["O", 0.7972, 0.4737, 0.8622], ["Ga", 0.8275, 0.3304, 0.8465], ["Mg", 0.6405, 0.3277, 0.8884], ["Mg", 0.6086, 0.7267, 0.7273], ["O", 0.4877, 0.0058, 0.9601], ["O", 0.5222, 0.8006, 0.8574], ["O", 0.6752, 0.3347, 0.6493], ["O", 0.318, 0.6857, 0.8018], ["O", 0.1567, 0.3798, 0.8048], ["Ga", 0.8055, 0.4882, 0.9424], ["Mg", 0.4975, 0.8379, 0.9339], ["Ga", 0.196, 0.8071, 0.7209], ["Mg", 0.6481, 0.1476, 0.7951], ["Mg", 0.6556, 0.0054, 0.8736], ["O", 0.7587, 0.7209, 0.7508], ["O", 0.853, 0.3952, 0.6984], ["Ga", 0.4108, 0.398, 0.725], ["Ga", 0.8886, 0.6804, 0.738], ["O", 0.6832, 0.507, 0.915], ["O", 0.8349, 0.3624, 0.917], ["Mg", 0.1641, 0.5317, 0.8327], ["O", 0.339, 0.8523, 0.7483], ["O", 0.122, 0.1286, 0.863], ["Mg", 0.3137, 0.445, 0.6688], ["Mg", 0.61, 0.4513, 0.8351], ["Ga", 0.4312, 0.2682, 0.7838], ["O", 0.3019, 0.6127, 0.6466], ["O", 0.0422, 0.6991, 0.904], ["O", 0.7258, 0.788, 0.6913], ["O", 0.2937, 0.1734, 0.8155], ["O", 0.127, 0.537, 0.7505], ["O", 0.5341, 0.3934, 0.7512], ["Mg", 0.4666, 0.1381, 0.8382], ["O", 0.0655, 0.9692, 0.6481], ["Ga", 0.3336, 0.0075, 0.9394], ["O", 0.2969, 0.3112, 0.9141], ["Ga", 0.8487, 0.482, 0.7899], ["Ga", 0.7215, 0.2263, 0.6777], ["Mg", 0.8034, 0.9184, 0.7729], ["O", 0.6671, 0.4877, 0.6931], ["O", 0.6214, 0.1698, 0.7524], ["Ga", 0.5063, 0.304, 0.6723], ["O", 0.3204, 0.1644, 0.9615], ["O", 0.4681, 0.6386, 0.9134], ["Ga", 0.9511, 0.0056, 0.8836], ["O", 0.8085, 0.9795, 0.8591], ["Mg", 0.0172, 0.2362, 0.6702], ["Ga", 0.394, 0.8127, 0.8324], ["Mg", 0.9838, 0.5058, 0.8895], ["O", 0.125, 0.3842, 0.6994], ["O", 0.8645, 0.8477, 0.9086], ["Mg", 0.4718, 0.8129, 0.7705], ["Ga", 0.32, 0.4983, 0.9376], ["Ga", 0.2357, 0.0002, 0.6639], ["O", 0.9891, 0.5069, 0.9605], ["Mg", 0.6719, 0.3545, 0.7295], ["O", 0.7842, 0.0829, 0.7847], ["O", 0.189, 0.0269, 0.9158], ["O", 0.8433, 0.3281, 0.8062], ["Ga", 0.0012, 0.4169, 0.723], ["Ga", 0.7233, 0.8051, 0.8415], ["Mg", 0.9647, 0.2572, 0.7861], ["Ga", 0.9424, 0.7238, 0.8192], ["O", 0.4784, 0.4946, 0.9595], ["O", 0.2283, 0.8414, 0.6455], ["Ga", 0.6296, 0.6146, 0.6736], ["O", 0.4812, 0.9862, 0.8164], ["O", 0.2787, 0.9982, 0.8628], ["Mg", 0.2818, 0.565, 0.7231], ["Ga", 0.1362, 0.9873, 0.7682], ["Mg", 0.8086, 0.656, 0.8833], ["Ga", 0.327, 0.1724, 0.8899], ["O", 0.2293, 0.7197, 0.855], ["O", 0.0067, 0.3904, 0.8599], ["O", 0.8381, 0.6632, 0.9589], ["O", 0.6616, 0.004, 0.9153], ["Ga", 0.2136, 0.8257, 0.8837], ["Mg", 0.1344, 0.3335, 0.8854], ["Ga", 0.8515, 0.5438, 0.6747], ["Mg", 0.1741, 0.6991, 0.7759], ["O", 0.4429, 0.4448, 0.8021], ["Mg", 0.9294, 0.8587, 0.6794], ["O", 0.0021, 0.0092, 0.9594], ["Mg", 0.4851, 0.3329, 0.9407], ["O", 0.0004, 0.155, 0.9117], ["O", 0.9988, 0.5533, 0.6485], ["Ga", 0.7341, 0.0942, 0.7428], ["O", 0.5753, 0.2814, 0.8075], ["O", 0.3548, 0.298, 0.6915], ["O", 0.7643, 0.5778, 0.8058], ["O", 0.4986, 0.4914, 0.6474], ["O", 0.3282, 0.8552, 0.9153], ["O", 0.9542, 0.7072, 0.6998], ["O", 0.468, 0.2949, 0.8637], ["O", 0.3226, 0.6557, 0.9587], ["Mg", 0.6579, 0.1588, 0.9372], ["Ga", 0.1616, 0.0258, 0.8361], ["Mg", 0.821, 0.9999, 0.9367], ["O", 0.2534, 0.3545, 0.7471], ["O", 0.9472, 0.0546, 0.691], ["O", 0.809, 0.6649, 0.6498], ["O", 0.0754, 0.7991, 0.7521], ["O", 0.4453, 0.6266, 0.758], ["O", 0.0227, 0.6191, 0.8065], ["O", 0.6873, 0.785, 0.8035], ["Ga", 0.1528, 0.1629, 0.9383], ["O", 0.009, 0.0379, 0.7586], ["Ga", 0.9843, 0.3457, 0.9405], ["O", 0.9076, 0.7964, 0.8513], ["Mg", 0.068, 0.1888, 0.7288], ["O", 0.663, 0.8274, 0.9582], ["Mg", 0.0072, 0.8436, 0.9358], ["Ga", 0.1839, 0.6669, 0.6615], ["O", 0.66, 0.8972, 0.646], ["O", 0.4797, 0.1793, 0.915], ["Ga", 0.307, 0.4774, 0.7796], ["O", 0.1347, 0.472, 0.9159], ["O", 0.4553, 0.5688, 0.7027], ["O", 0.2559, 0.9743, 0.7021], ["O", 0.6437, 0.8986, 0.7456], ["Ga", 0.7565, 0.9694, 0.6797], ["O", 0.379, 0.1544, 0.6458], ["O", 0.8406, 0.1979, 0.6507], ["O", 0.3204, 0.1109, 0.7598], ["O", 0.557, 0.2054, 0.6979], ["O", 0.1572, 0.3328, 0.9597], ["Ga", 0.4625, 0.6194, 0.8733], ["O", 0.2068, 0.673, 0.7]]}, "definitions": "The barrier for holes is the channel's valence edge less the insulator's, and that for electrons is the insulator's conduction edge less the channel's. By our own rule, the glass's valence edge passes over one filled level for every 20 anions, which in oxides usually puts it 0.2 to 0.7 eV under the highest, and with nitrogen can put it further. Its conduction edge passes over up to as many empty levels that are spread over fewer than ten atoms.", "notes_on_the_results": {"known_limit": "Against 12 measured cases on GaN and SiC, ten of this method's conduction edges were within about 0.8 eV, as often high as low. MgO's was about 3 eV too low, and that of an oxide of Al and Ti 1.5 eV too high. So a change in the barrier for electrons between insulators was no better than predicting none. "}, "run_times": ["r²SCAN and HSE06 on the channel's crystal (4 atoms): 11 s on 16 vCPUs (Intel Xeon).", "melt, quench and vibrations of the glass with PET-MAD, 6 runs (126 atoms): 2,463 to 2,593 s each on 4 vCPUs (AMD EPYC).", "r²SCAN relaxation of the glass in the DFT code, 6 runs (126 atoms): 100 to 519 s each on 16 vCPUs (AMD EPYC).", "levels of the glass in the DFT code, once with HSE06 and twice with dielectric-dependent PBE0, 6 runs (126 atoms): 366 to 614 s each on 16 vCPUs (AMD EPYC, Intel Xeon).", "melt and quench of the insulator on the channel with PET-MAD, 10 runs (312 atoms): 720 to 2,148 s each on 16 vCPUs (AMD EPYC, Intel Xeon).", "r²SCAN relaxation of the stack in the DFT code, 10 runs (402 atoms): 338 to 691 s each on 16 vCPUs (AMD EPYC, Intel Xeon)."]}